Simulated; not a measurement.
{"series": "Oxygen vacancies in amorphous In–Sn–Zn oxide (In:Sn:Zn = 4:1:1)", "what_changes": "the site, named by the metals about the O that was taken out", "about": "These values are gathered from the members' own records, and the series may have further members that aren't given here. A pair of members is compared in the methods that have both. The methods disagree on it if two put it in opposite orders, each by more than any stated margin, and it's otherwise too close to tell if one is within that margin. Signs are counted likewise. A percentage is null where the mean size is within the margin. Agreement between methods doesn't show that they're right.", "quantities": [{"quantity": "the level (+2/0) from the conduction edge, in eV", "methods_and_checks": ["Plane-wave PAW DFT, in periodic amorphous cells of 52 to 72 metal atoms that a learned potential quenched and r²SCAN relaxed. r²SCAN found the structures, and the hybrids are single points there. DD-PBE0 has 1/ε∞ of exact exchange, and HISS is a double range-separated hybrid. \"HSE06, relaxed\" is no single point, but has each structure converged again in HSE06. At each charge DFT relaxed starting structures about the site, and for a full shell that stayed there a learned potential proposed more. The lowest form at the site was taken, which needn't be the lowest in the cell. Where hops were searched, it then settled, step by step, into any lower minimum that it reaches with its electrons kept, either over less than 0.2 eV or, if that minimum is no hop away, by a way no higher than its lowest hop. Values are for the settled form unless they say otherwise. A vacancy lies at that O site of the perfect film which is left over when all O are matched to those by the least movement, so it can move while trapped electrons stay on some of the same metals. An ionised one often settles at another site, and its main level then includes that move. Annealing, which wasn't done, would let an ionised one find lower sites and the glass close up further about it, and so raise its levels. Where no other start held two electrons, some moved metals or an O by 1 to 3 Å to make room for them, and how fast such a form arises is unknown. A formation energy has the Fermi level at the conduction edge, counts O from ½O₂ and H from ½H₂ at rest, and has Kumagai and Oba's correction for a charge's images. A level (q/q′) is the Fermi level at which those charges tie. Levels are counted from the same method's conduction edge in the perfect cell, with its atoms at rest, so a negative one is in the gap and a positive one in the band. A site that has no such form, as one that traps nothing, has no value. A random sample of defects was repeated, across some tens of amorphous oxides of In or Sn with various other cations. From each method's conduction edge, 136 levels lay on average 0.53 eV higher in r²SCAN than in the RPA with G₀W₀'s edge, and 0.38 higher in HSE06 (20 and 14% of G₀W₀'s gap). DD-PBE0's and HISS's differed from the RPA's by 2 and 4% of it (root mean squares), though their gaps are 19 and 23% wider. None of those was a one-electron level, or that of a hydroxyl's own search. Shallow forms may ionise in a larger cell. Nothing that this method gives for defects in this film has been checked against measurements. Against six measured amorphous oxides with Sn or Mg, HSE06's gaps were on average 31% too narrow, and HISS's and DD-PBE0's 12 and 15% off (root mean squares). What follows is of the same method in oxides of In, Ga and Zn alone. We found no measured thermodynamic level or formation energy of this defect in an amorphous film, so those and their trends with composition are unchecked. In crystalline ZnO, each method makes the vacancy deep, with no stable +1 charge, as is observed. Its filled level's depth there was 32% (1.0 eV) less than its absorption peak's energy in HSE06, which misses our bar of 0.8 eV, and 9 to 11% less in DD-PBE0 and HISS. With no bar set, 53 neutral vacancies' filled levels in amorphous InGaZnO₄ were compared with the mean optical depths of states in two sorts of transistor, which were put down to vacancies only by comparison with DFT. On average HSE06's were 17 and 31% too shallow, DD-PBE0's 36 and 13% too deep, and HISS's within 15%. HSE06's gap of amorphous InGaZnO₄ is 21% under measured ones, and DD-PBE0's and HISS's are 8 to 9% over."], "members": [{"member": "cell 1, site 100 (In2SnZn)", "note": "Its trapped form is shallow in r²SCAN.", "r²SCAN": 1.74, "HSE06": 1.52, "DD-PBE0": 1.24, "HISS": 1.28, "HSE06, relaxed": 1.51}, {"member": "cell 1, site 129 (In3Sn)", "r²SCAN": 0.91, "HSE06": 0.82, "DD-PBE0": 0.51, "HISS": 0.57, "HSE06, relaxed": 0.78}, {"member": "cell 1, site 82 (In2Sn)", "note": "Its defect led to a lower form of the cell.", "r²SCAN": 0.16, "HSE06": 0.01, "DD-PBE0": -0.29, "HISS": -0.37, "HSE06, relaxed": -0.03}, {"member": "cell 1, site 94 (In4)", "note": "Its trapped form is shallow in r²SCAN.", "DD-PBE0": -0.1, "HISS": -0.13, "HSE06, relaxed": 0.16}, {"member": "cell 2, site 108 (InSnZn)", "r²SCAN": 0.43, "HSE06": 0.31, "DD-PBE0": 0.02, "HISS": 0.0, "HSE06, relaxed": 0.29}, {"member": "cell 2, site 126 (In3)", "r²SCAN": 0.61, "DD-PBE0": 0.17, "HISS": 0.17, "HSE06, relaxed": 0.42}, {"member": "cell 2, site 140 (In2SnZn)", "note": "Its trapped form is shallow in r²SCAN.", "r²SCAN": 1.26, "HSE06": 1.14, "DD-PBE0": 0.85, "HISS": 0.87, "HSE06, relaxed": 1.1}, {"member": "cell 2, site 80 (In4)", "note": "Its defect led to a lower form of the cell. Its trapped form is shallow in r²SCAN.", "r²SCAN": 0.69, "HSE06": 0.6, "DD-PBE0": 0.31, "HISS": 0.4, "HSE06, relaxed": 0.55}, {"member": "cell 3, site 107 (InSn2Zn)", "r²SCAN": 0.75, "HSE06": 0.58, "DD-PBE0": 0.28, "HISS": 0.29, "HSE06, relaxed": 0.53}, {"member": "cell 3, site 130 (In3Zn)", "note": "It traps nothing in r²SCAN."}, {"member": "cell 3, site 74 (In2Sn)", "note": "Its trapped form is shallow in r²SCAN.", "r²SCAN": 0.69, "HSE06": 0.63, "DD-PBE0": 0.34, "HISS": 0.37, "HSE06, relaxed": 0.56}, {"member": "cell 3, site 80 (In2SnZn)", "r²SCAN": 0.92, "HSE06": 0.75, "DD-PBE0": 0.45, "HISS": 0.39, "HSE06, relaxed": 0.69}, {"member": "cell 4, site 105 (In2Zn2)", "note": "Its trapped form is shallow in r²SCAN.", "r²SCAN": 0.58, "HSE06": 0.46, "DD-PBE0": 0.17, "HISS": 0.14, "HSE06, relaxed": 0.38}, {"member": "cell 4, site 113 (In4)", "note": "It traps nothing in r²SCAN."}, {"member": "cell 4, site 126 (In3Zn)", "r²SCAN": 1.26, "HSE06": 1.18, "DD-PBE0": 0.88, "HISS": 0.95, "HSE06, relaxed": 1.15}, {"member": "cell 4, site 140 (In3Sn)", "note": "Its defect led to a lower form of the cell.", "r²SCAN": 0.52, "HSE06": 0.31, "DD-PBE0": 0.02, "HISS": -0.08, "HSE06, relaxed": 0.29}, {"member": "cell 5, site 105 (InSnZn)", "r²SCAN": 0.77, "HSE06": 0.66, "DD-PBE0": 0.37, "HISS": 0.41}, {"member": "cell 5, site 115 (InSn2)", "note": "Its trapped form is shallow in r²SCAN.", "r²SCAN": 0.52, "HSE06": 0.44, "DD-PBE0": 0.14, "HISS": 0.17, "HSE06, relaxed": 0.4}, {"member": "cell 5, site 71 (InZn2)", "note": "Its trapped form is shallow in r²SCAN.", "r²SCAN": 0.65, "HSE06": 0.48, "HISS": 0.18, "HSE06, relaxed": 0.42}, {"member": "cell 5, site 98 (In2Sn2)", "note": "Its trapped form is shallow in r²SCAN.", "r²SCAN": 0.98, "HSE06": 0.84, "DD-PBE0": 0.55, "HSE06, relaxed": 0.8}, {"member": "cell 6, site 130 (Sn2Zn2)", "note": "Its trapped form is shallow in r²SCAN.", "r²SCAN": 0.48, "HSE06": 0.37, "DD-PBE0": 0.08, "HISS": 0.11}, {"member": "cell 6, site 67 (In3Zn)", "r²SCAN": 1.48, "HSE06": 1.26, "DD-PBE0": 0.97, "HISS": 0.95}, {"member": "cell 6, site 86 (In4Sn)", "note": "Its trapped form is shallow in r²SCAN.", "r²SCAN": 1.85, "HSE06": 1.68, "DD-PBE0": 1.39, "HISS": 1.43, "HSE06, relaxed": 1.63}]}, {"quantity": "the level (+2/0) from the conduction edge once each charge has made the most downhill of its lowest few hops, if any, in eV", "methods_and_checks": ["Plane-wave PAW DFT, in periodic amorphous cells of 52 to 72 metal atoms that a learned potential quenched and r²SCAN relaxed. r²SCAN found the structures, and the hybrids are single points there. DD-PBE0 has 1/ε∞ of exact exchange, and HISS is a double range-separated hybrid. \"HSE06, relaxed\" is no single point, but has each structure converged again in HSE06. At each charge DFT relaxed starting structures about the site, and for a full shell that stayed there a learned potential proposed more. The lowest form at the site was taken, which needn't be the lowest in the cell. Where hops were searched, it then settled, step by step, into any lower minimum that it reaches with its electrons kept, either over less than 0.2 eV or, if that minimum is no hop away, by a way no higher than its lowest hop. Values are for the settled form unless they say otherwise. A vacancy lies at that O site of the perfect film which is left over when all O are matched to those by the least movement, so it can move while trapped electrons stay on some of the same metals. An ionised one often settles at another site, and its main level then includes that move. Annealing, which wasn't done, would let an ionised one find lower sites and the glass close up further about it, and so raise its levels. Where no other start held two electrons, some moved metals or an O by 1 to 3 Å to make room for them, and how fast such a form arises is unknown. A formation energy has the Fermi level at the conduction edge, counts O from ½O₂ and H from ½H₂ at rest, and has Kumagai and Oba's correction for a charge's images. A level (q/q′) is the Fermi level at which those charges tie. Levels are counted from the same method's conduction edge in the perfect cell, with its atoms at rest, so a negative one is in the gap and a positive one in the band. A site that has no such form, as one that traps nothing, has no value. A random sample of defects was repeated, across some tens of amorphous oxides of In or Sn with various other cations. From each method's conduction edge, 136 levels lay on average 0.53 eV higher in r²SCAN than in the RPA with G₀W₀'s edge, and 0.38 higher in HSE06 (20 and 14% of G₀W₀'s gap). DD-PBE0's and HISS's differed from the RPA's by 2 and 4% of it (root mean squares), though their gaps are 19 and 23% wider. None of those was a one-electron level, or that of a hydroxyl's own search. Shallow forms may ionise in a larger cell. Nothing that this method gives for defects in this film has been checked against measurements. Against six measured amorphous oxides with Sn or Mg, HSE06's gaps were on average 31% too narrow, and HISS's and DD-PBE0's 12 and 15% off (root mean squares). What follows is of the same method in oxides of In, Ga and Zn alone. We found no measured thermodynamic level or formation energy of this defect in an amorphous film, so those and their trends with composition are unchecked. In crystalline ZnO, each method makes the vacancy deep, with no stable +1 charge, as is observed. Its filled level's depth there was 32% (1.0 eV) less than its absorption peak's energy in HSE06, which misses our bar of 0.8 eV, and 9 to 11% less in DD-PBE0 and HISS. With no bar set, 53 neutral vacancies' filled levels in amorphous InGaZnO₄ were compared with the mean optical depths of states in two sorts of transistor, which were put down to vacancies only by comparison with DFT. On average HSE06's were 17 and 31% too shallow, DD-PBE0's 36 and 13% too deep, and HISS's within 15%. HSE06's gap of amorphous InGaZnO₄ is 21% under measured ones, and DD-PBE0's and HISS's are 8 to 9% over."], "members": [{"member": "cell 1, site 100 (In2SnZn)", "note": "Its trapped form is shallow in r²SCAN.", "r²SCAN": 1.74, "HSE06": 1.52, "DD-PBE0": 1.24, "HISS": 1.28, "HSE06, relaxed": 1.51}, {"member": "cell 1, site 129 (In3Sn)", "r²SCAN": 0.91, "HSE06": 0.82, "DD-PBE0": 0.51, "HISS": 0.57, "HSE06, relaxed": 0.78}, {"member": "cell 1, site 82 (In2Sn)", "note": "Its defect led to a lower form of the cell.", "DD-PBE0": -0.03}, {"member": "cell 1, site 94 (In4)", "note": "Its trapped form is shallow in r²SCAN.", "r²SCAN": 1.14, "HSE06": 0.96, "DD-PBE0": 0.67, "HISS": 0.61, "HSE06, relaxed": 0.92}, {"member": "cell 2, site 108 (InSnZn)", "r²SCAN": 1.07, "HSE06": 0.91, "HISS": 0.59, "HSE06, relaxed": 0.88}, {"member": "cell 2, site 126 (In3)", "r²SCAN": 0.61, "DD-PBE0": 0.17, "HISS": 0.17, "HSE06, relaxed": 0.42}, {"member": "cell 2, site 140 (In2SnZn)", "note": "Its trapped form is shallow in r²SCAN.", "r²SCAN": 1.26, "HSE06": 1.14, "DD-PBE0": 0.85, "HISS": 0.87, "HSE06, relaxed": 1.1}, {"member": "cell 2, site 80 (In4)", "note": "Its defect led to a lower form of the cell. Its trapped form is shallow in r²SCAN.", "r²SCAN": 0.69, "HSE06": 0.6, "DD-PBE0": 0.31, "HISS": 0.4, "HSE06, relaxed": 0.55}, {"member": "cell 3, site 107 (InSn2Zn)", "r²SCAN": 0.75, "HSE06": 0.58, "DD-PBE0": 0.28, "HISS": 0.29, "HSE06, relaxed": 0.53}, {"member": "cell 3, site 74 (In2Sn)", "note": "Its trapped form is shallow in r²SCAN.", "r²SCAN": 0.82, "HISS": 0.54, "HSE06, relaxed": 0.67}, {"member": "cell 3, site 80 (In2SnZn)", "r²SCAN": 0.86, "HSE06": 0.73, "DD-PBE0": 0.44, "HISS": 0.42, "HSE06, relaxed": 0.68}, {"member": "cell 4, site 105 (In2Zn2)", "note": "Its trapped form is shallow in r²SCAN.", "r²SCAN": 0.74, "HSE06": 0.65, "DD-PBE0": 0.37, "HISS": 0.41, "HSE06, relaxed": 0.59}, {"member": "cell 4, site 126 (In3Zn)", "r²SCAN": 1.26, "HSE06": 1.18, "DD-PBE0": 0.88, "HISS": 0.95, "HSE06, relaxed": 1.15}, {"member": "cell 4, site 140 (In3Sn)", "note": "Its defect led to a lower form of the cell.", "HSE06": 0.43, "DD-PBE0": 0.13, "HISS": 0.02}, {"member": "cell 5, site 105 (InSnZn)", "r²SCAN": 0.69, "HSE06": 0.56, "HSE06, relaxed": 0.52}, {"member": "cell 5, site 115 (InSn2)", "note": "Its trapped form is shallow in r²SCAN.", "r²SCAN": 1.33, "HSE06": 1.25, "DD-PBE0": 0.96, "HSE06, relaxed": 1.21}, {"member": "cell 5, site 71 (InZn2)", "note": "Its trapped form is shallow in r²SCAN.", "r²SCAN": 0.65, "HSE06": 0.48, "HISS": 0.18, "HSE06, relaxed": 0.42}, {"member": "cell 5, site 98 (In2Sn2)", "note": "Its trapped form is shallow in r²SCAN.", "r²SCAN": 1.14, "HSE06": 0.98, "DD-PBE0": 0.69, "HISS": 0.72, "HSE06, relaxed": 0.94}, {"member": "cell 6, site 130 (Sn2Zn2)", "note": "Its trapped form is shallow in r²SCAN.", "r²SCAN": 0.5, "HSE06": 0.42, "DD-PBE0": 0.13, "HISS": 0.17, "HSE06, relaxed": 0.4}, {"member": "cell 6, site 67 (In3Zn)", "r²SCAN": 1.48, "HSE06": 1.26, "DD-PBE0": 0.97, "HISS": 0.95}, {"member": "cell 6, site 86 (In4Sn)", "note": "Its trapped form is shallow in r²SCAN.", "r²SCAN": 1.85, "HSE06": 1.68, "DD-PBE0": 1.39, "HISS": 1.43, "HSE06, relaxed": 1.63}]}, {"quantity": "the level (+2/0) from the conduction edge with both charges at the chosen site, before any settling elsewhere, in eV", "methods_and_checks": ["Plane-wave PAW DFT, in periodic amorphous cells of 52 to 72 metal atoms that a learned potential quenched and r²SCAN relaxed. r²SCAN found the structures, and the hybrids are single points there. DD-PBE0 has 1/ε∞ of exact exchange, and HISS is a double range-separated hybrid. \"HSE06, relaxed\" is no single point, but has each structure converged again in HSE06. At each charge DFT relaxed starting structures about the site, and for a full shell that stayed there a learned potential proposed more. The lowest form at the site was taken, which needn't be the lowest in the cell. Where hops were searched, it then settled, step by step, into any lower minimum that it reaches with its electrons kept, either over less than 0.2 eV or, if that minimum is no hop away, by a way no higher than its lowest hop. Values are for the settled form unless they say otherwise. A vacancy lies at that O site of the perfect film which is left over when all O are matched to those by the least movement, so it can move while trapped electrons stay on some of the same metals. An ionised one often settles at another site, and its main level then includes that move. Annealing, which wasn't done, would let an ionised one find lower sites and the glass close up further about it, and so raise its levels. Where no other start held two electrons, some moved metals or an O by 1 to 3 Å to make room for them, and how fast such a form arises is unknown. A formation energy has the Fermi level at the conduction edge, counts O from ½O₂ and H from ½H₂ at rest, and has Kumagai and Oba's correction for a charge's images. A level (q/q′) is the Fermi level at which those charges tie. Levels are counted from the same method's conduction edge in the perfect cell, with its atoms at rest, so a negative one is in the gap and a positive one in the band. A site that has no such form, as one that traps nothing, has no value. A random sample of defects was repeated, across some tens of amorphous oxides of In or Sn with various other cations. From each method's conduction edge, 136 levels lay on average 0.53 eV higher in r²SCAN than in the RPA with G₀W₀'s edge, and 0.38 higher in HSE06 (20 and 14% of G₀W₀'s gap). DD-PBE0's and HISS's differed from the RPA's by 2 and 4% of it (root mean squares), though their gaps are 19 and 23% wider. None of those was a one-electron level, or that of a hydroxyl's own search. Shallow forms may ionise in a larger cell. Nothing that this method gives for defects in this film has been checked against measurements. Against six measured amorphous oxides with Sn or Mg, HSE06's gaps were on average 31% too narrow, and HISS's and DD-PBE0's 12 and 15% off (root mean squares). What follows is of the same method in oxides of In, Ga and Zn alone. We found no measured thermodynamic level or formation energy of this defect in an amorphous film, so those and their trends with composition are unchecked. In crystalline ZnO, each method makes the vacancy deep, with no stable +1 charge, as is observed. Its filled level's depth there was 32% (1.0 eV) less than its absorption peak's energy in HSE06, which misses our bar of 0.8 eV, and 9 to 11% less in DD-PBE0 and HISS. With no bar set, 53 neutral vacancies' filled levels in amorphous InGaZnO₄ were compared with the mean optical depths of states in two sorts of transistor, which were put down to vacancies only by comparison with DFT. On average HSE06's were 17 and 31% too shallow, DD-PBE0's 36 and 13% too deep, and HISS's within 15%. HSE06's gap of amorphous InGaZnO₄ is 21% under measured ones, and DD-PBE0's and HISS's are 8 to 9% over."], "members": [{"member": "cell 1, site 100 (In2SnZn)", "note": "Its trapped form is shallow in r²SCAN.", "r²SCAN": 0.74, "HSE06": 0.59, "DD-PBE0": 0.3, "HISS": 0.31, "HSE06, relaxed": 0.55}, {"member": "cell 1, site 129 (In3Sn)", "r²SCAN": 0.33, "DD-PBE0": -0.11, "HSE06, relaxed": 0.16}, {"member": "cell 1, site 82 (In2Sn)", "note": "Its defect led to a lower form of the cell."}, {"member": "cell 1, site 94 (In4)", "note": "Its trapped form is shallow in r²SCAN.", "DD-PBE0": -0.1, "HISS": -0.13, "HSE06, relaxed": 0.16}, {"member": "cell 2, site 108 (InSnZn)", "r²SCAN": 0.43, "HSE06": 0.31, "DD-PBE0": 0.02, "HISS": 0.0, "HSE06, relaxed": 0.29}, {"member": "cell 2, site 126 (In3)", "r²SCAN": 0.61, "DD-PBE0": 0.17, "HISS": 0.17, "HSE06, relaxed": 0.42}, {"member": "cell 2, site 140 (In2SnZn)", "note": "Its trapped form is shallow in r²SCAN.", "r²SCAN": 0.43, "HSE06": 0.28, "DD-PBE0": -0.02, "HISS": -0.03, "HSE06, relaxed": 0.24}, {"member": "cell 2, site 80 (In4)", "note": "Its defect led to a lower form of the cell. Its trapped form is shallow in r²SCAN.", "r²SCAN": 0.69, "HSE06": 0.6, "DD-PBE0": 0.31, "HISS": 0.4, "HSE06, relaxed": 0.55}, {"member": "cell 3, site 107 (InSn2Zn)", "r²SCAN": 0.52, "DD-PBE0": 0.03, "HISS": -0.07}, {"member": "cell 3, site 74 (In2Sn)", "note": "Its trapped form is shallow in r²SCAN.", "r²SCAN": 0.69, "HSE06": 0.63, "DD-PBE0": 0.34, "HISS": 0.37, "HSE06, relaxed": 0.56}, {"member": "cell 3, site 80 (In2SnZn)", "r²SCAN": 0.9, "HSE06": 0.77, "DD-PBE0": 0.48, "HISS": 0.45, "HSE06, relaxed": 0.71}, {"member": "cell 4, site 126 (In3Zn)", "r²SCAN": 0.57, "HSE06": 0.43, "DD-PBE0": 0.13, "HISS": 0.11}, {"member": "cell 4, site 140 (In3Sn)", "note": "Its defect led to a lower form of the cell.", "r²SCAN": -0.04, "DD-PBE0": -0.52, "HISS": -0.61, "HSE06, relaxed": -0.25}, {"member": "cell 5, site 115 (InSn2)", "note": "Its trapped form is shallow in r²SCAN.", "r²SCAN": 0.29, "HSE06": 0.13, "DD-PBE0": -0.16, "HISS": -0.2, "HSE06, relaxed": 0.11}, {"member": "cell 5, site 71 (InZn2)", "note": "Its trapped form is shallow in r²SCAN.", "r²SCAN": 0.65, "HSE06": 0.48, "HISS": 0.18, "HSE06, relaxed": 0.42}, {"member": "cell 5, site 98 (In2Sn2)", "note": "Its trapped form is shallow in r²SCAN.", "r²SCAN": 0.16, "HSE06": -0.01, "DD-PBE0": -0.3, "HISS": -0.33, "HSE06, relaxed": -0.04}, {"member": "cell 6, site 130 (Sn2Zn2)", "note": "Its trapped form is shallow in r²SCAN.", "r²SCAN": 0.48, "HSE06": 0.37, "DD-PBE0": 0.08, "HISS": 0.11}, {"member": "cell 6, site 67 (In3Zn)", "r²SCAN": 1.15, "HSE06": 0.99, "DD-PBE0": 0.69, "HISS": 0.74}]}, {"quantity": "the formation energy at charge +2, in eV", "methods_and_checks": ["Plane-wave PAW DFT, in periodic amorphous cells of 52 to 72 metal atoms that a learned potential quenched and r²SCAN relaxed. r²SCAN found the structures, and the hybrids are single points there. DD-PBE0 has 1/ε∞ of exact exchange, and HISS is a double range-separated hybrid. \"HSE06, relaxed\" is no single point, but has each structure converged again in HSE06. At each charge DFT relaxed starting structures about the site, and for a full shell that stayed there a learned potential proposed more. The lowest form at the site was taken, which needn't be the lowest in the cell. Where hops were searched, it then settled, step by step, into any lower minimum that it reaches with its electrons kept, either over less than 0.2 eV or, if that minimum is no hop away, by a way no higher than its lowest hop. Values are for the settled form unless they say otherwise. A vacancy lies at that O site of the perfect film which is left over when all O are matched to those by the least movement, so it can move while trapped electrons stay on some of the same metals. An ionised one often settles at another site, and its main level then includes that move. Annealing, which wasn't done, would let an ionised one find lower sites and the glass close up further about it, and so raise its levels. Where no other start held two electrons, some moved metals or an O by 1 to 3 Å to make room for them, and how fast such a form arises is unknown. A formation energy has the Fermi level at the conduction edge, counts O from ½O₂ and H from ½H₂ at rest, and has Kumagai and Oba's correction for a charge's images. A level (q/q′) is the Fermi level at which those charges tie. Levels are counted from the same method's conduction edge in the perfect cell, with its atoms at rest, so a negative one is in the gap and a positive one in the band. A site that has no such form, as one that traps nothing, has no value. A random sample of defects was repeated, across some tens of amorphous oxides of In or Sn with various other cations. From each method's conduction edge, 136 levels lay on average 0.53 eV higher in r²SCAN than in the RPA with G₀W₀'s edge, and 0.38 higher in HSE06 (20 and 14% of G₀W₀'s gap). DD-PBE0's and HISS's differed from the RPA's by 2 and 4% of it (root mean squares), though their gaps are 19 and 23% wider. None of those was a one-electron level, or that of a hydroxyl's own search. Shallow forms may ionise in a larger cell. Nothing that this method gives for defects in this film has been checked against measurements. Against six measured amorphous oxides with Sn or Mg, HSE06's gaps were on average 31% too narrow, and HISS's and DD-PBE0's 12 and 15% off (root mean squares). What follows is of the same method in oxides of In, Ga and Zn alone. We found no measured thermodynamic level or formation energy of this defect in an amorphous film, so those and their trends with composition are unchecked. In crystalline ZnO, each method makes the vacancy deep, with no stable +1 charge, as is observed. Its filled level's depth there was 32% (1.0 eV) less than its absorption peak's energy in HSE06, which misses our bar of 0.8 eV, and 9 to 11% less in DD-PBE0 and HISS. With no bar set, 53 neutral vacancies' filled levels in amorphous InGaZnO₄ were compared with the mean optical depths of states in two sorts of transistor, which were put down to vacancies only by comparison with DFT. On average HSE06's were 17 and 31% too shallow, DD-PBE0's 36 and 13% too deep, and HISS's within 15%. HSE06's gap of amorphous InGaZnO₄ is 21% under measured ones, and DD-PBE0's and HISS's are 8 to 9% over."], "members": [{"member": "cell 1, site 100 (In2SnZn)", "note": "Its own metals are In3Zn.", "r²SCAN": 0.58, "HSE06": 0.99, "DD-PBE0": 1.58, "HISS": 2.34}, {"member": "cell 1, site 129 (In3Sn)", "note": "Its own metals are In4.", "r²SCAN": 1.61, "HSE06": 1.63, "DD-PBE0": 2.24, "HISS": 2.67, "HSE06, relaxed": 1.69}, {"member": "cell 1, site 82 (In2Sn)", "note": "Its own metals are InSnZn. Its defect led to a lower form of the cell."}, {"member": "cell 1, site 94 (In4)", "r²SCAN": 3.14, "HSE06": 3.18, "DD-PBE0": 3.78, "HISS": 4.23, "HSE06, relaxed": 3.24}, {"member": "cell 2, site 108 (InSnZn)", "DD-PBE0": 3.46, "HISS": 3.9, "HSE06, relaxed": 2.88}, {"member": "cell 2, site 126 (In3)", "r²SCAN": 1.38, "HSE06": 1.37, "DD-PBE0": 1.97, "HISS": 2.26, "HSE06, relaxed": 1.42}, {"member": "cell 2, site 140 (In2SnZn)", "note": "Its own metals are In2Zn.", "r²SCAN": 1.03, "HSE06": 1.03, "DD-PBE0": 1.64, "HISS": 2.0, "HSE06, relaxed": 1.11}, {"member": "cell 2, site 80 (In4)", "note": "Its defect led to a lower form of the cell.", "r²SCAN": 1.64, "HSE06": 1.66, "DD-PBE0": 2.27, "HISS": 2.64, "HSE06, relaxed": 1.7}, {"member": "cell 3, site 107 (InSn2Zn)", "note": "Its own metals are In3Sn.", "r²SCAN": 1.63, "HSE06": 1.61, "DD-PBE0": 2.21, "HISS": 2.51, "HSE06, relaxed": 1.71}, {"member": "cell 3, site 130 (In3Zn)", "r²SCAN": 1.83, "HSE06": 1.65, "DD-PBE0": 2.26, "HISS": 2.51, "HSE06, relaxed": 1.76}, {"member": "cell 3, site 74 (In2Sn)", "r²SCAN": 1.46, "HSE06": 1.42, "DD-PBE0": 2.02, "HISS": 2.48, "HSE06, relaxed": 1.54}, {"member": "cell 3, site 80 (In2SnZn)", "note": "Its own metals are In2Zn2.", "r²SCAN": 1.46, "HSE06": 1.38, "DD-PBE0": 1.98, "HISS": 2.27, "HSE06, relaxed": 1.48}, {"member": "cell 4, site 105 (In2Zn2)", "note": "Its own metals are In3Zn.", "r²SCAN": 1.36, "HSE06": 1.47, "DD-PBE0": 2.08, "HISS": 2.62, "HSE06, relaxed": 1.59}, {"member": "cell 4, site 113 (In4)", "note": "Its own metals are In3Sn.", "r²SCAN": 1.8, "HSE06": 1.66, "DD-PBE0": 2.27, "HISS": 2.59, "HSE06, relaxed": 1.73}, {"member": "cell 4, site 126 (In3Zn)", "note": "Its own metals are In2Sn.", "r²SCAN": 1.49, "HSE06": 1.42, "DD-PBE0": 2.03, "HISS": 2.38, "HSE06, relaxed": 1.44}, {"member": "cell 4, site 140 (In3Sn)", "note": "Its own metals are In2SnZn. Its defect led to a lower form of the cell.", "r²SCAN": 2.65, "HSE06": 2.77, "DD-PBE0": 3.38, "HISS": 3.89, "HSE06, relaxed": 2.82}, {"member": "cell 5, site 105 (InSnZn)", "note": "Its own metals are In3Zn.", "r²SCAN": 1.68, "HSE06": 1.76, "DD-PBE0": 2.37, "HSE06, relaxed": 1.84}, {"member": "cell 5, site 115 (InSn2)", "note": "Its own metals are In4.", "HSE06": 2.86, "DD-PBE0": 3.48, "HISS": 3.98, "HSE06, relaxed": 2.93}, {"member": "cell 5, site 71 (InZn2)", "r²SCAN": 1.57, "HSE06": 1.72, "DD-PBE0": 2.32, "HSE06, relaxed": 1.8}, {"member": "cell 5, site 98 (In2Sn2)", "note": "Its own metals are InSnZn.", "r²SCAN": 1.85, "HSE06": 1.93, "DD-PBE0": 2.54, "HISS": 2.92, "HSE06, relaxed": 1.99}, {"member": "cell 6, site 130 (Sn2Zn2)", "r²SCAN": 2.31, "HSE06": 2.39, "DD-PBE0": 3.0, "HISS": 3.53, "HSE06, relaxed": 2.44}, {"member": "cell 6, site 67 (In3Zn)", "note": "Its own metals are In2SnZn.", "r²SCAN": 1.41, "HSE06": 1.54, "DD-PBE0": 2.15, "HISS": 2.66, "HSE06, relaxed": 1.57}, {"member": "cell 6, site 71 (In3Sn)", "note": "Its own metals are In2Zn.", "r²SCAN": 1.7, "HSE06": 1.72, "DD-PBE0": 2.32, "HISS": 2.74, "HSE06, relaxed": 1.78}, {"member": "cell 6, site 86 (In4Sn)", "note": "Its own metals are In2Sn.", "r²SCAN": 0.93, "HSE06": 1.09, "DD-PBE0": 1.69, "HISS": 2.27, "HSE06, relaxed": 1.16}]}, {"quantity": "the formation energy at charge 0, in eV", "methods_and_checks": ["Plane-wave PAW DFT, in periodic amorphous cells of 52 to 72 metal atoms that a learned potential quenched and r²SCAN relaxed. r²SCAN found the structures, and the hybrids are single points there. DD-PBE0 has 1/ε∞ of exact exchange, and HISS is a double range-separated hybrid. \"HSE06, relaxed\" is no single point, but has each structure converged again in HSE06. At each charge DFT relaxed starting structures about the site, and for a full shell that stayed there a learned potential proposed more. The lowest form at the site was taken, which needn't be the lowest in the cell. Where hops were searched, it then settled, step by step, into any lower minimum that it reaches with its electrons kept, either over less than 0.2 eV or, if that minimum is no hop away, by a way no higher than its lowest hop. Values are for the settled form unless they say otherwise. A vacancy lies at that O site of the perfect film which is left over when all O are matched to those by the least movement, so it can move while trapped electrons stay on some of the same metals. An ionised one often settles at another site, and its main level then includes that move. Annealing, which wasn't done, would let an ionised one find lower sites and the glass close up further about it, and so raise its levels. Where no other start held two electrons, some moved metals or an O by 1 to 3 Å to make room for them, and how fast such a form arises is unknown. A formation energy has the Fermi level at the conduction edge, counts O from ½O₂ and H from ½H₂ at rest, and has Kumagai and Oba's correction for a charge's images. A level (q/q′) is the Fermi level at which those charges tie. Levels are counted from the same method's conduction edge in the perfect cell, with its atoms at rest, so a negative one is in the gap and a positive one in the band. A site that has no such form, as one that traps nothing, has no value. A random sample of defects was repeated, across some tens of amorphous oxides of In or Sn with various other cations. From each method's conduction edge, 136 levels lay on average 0.53 eV higher in r²SCAN than in the RPA with G₀W₀'s edge, and 0.38 higher in HSE06 (20 and 14% of G₀W₀'s gap). DD-PBE0's and HISS's differed from the RPA's by 2 and 4% of it (root mean squares), though their gaps are 19 and 23% wider. None of those was a one-electron level, or that of a hydroxyl's own search. Shallow forms may ionise in a larger cell. Nothing that this method gives for defects in this film has been checked against measurements. Against six measured amorphous oxides with Sn or Mg, HSE06's gaps were on average 31% too narrow, and HISS's and DD-PBE0's 12 and 15% off (root mean squares). What follows is of the same method in oxides of In, Ga and Zn alone. We found no measured thermodynamic level or formation energy of this defect in an amorphous film, so those and their trends with composition are unchecked. In crystalline ZnO, each method makes the vacancy deep, with no stable +1 charge, as is observed. Its filled level's depth there was 32% (1.0 eV) less than its absorption peak's energy in HSE06, which misses our bar of 0.8 eV, and 9 to 11% less in DD-PBE0 and HISS. With no bar set, 53 neutral vacancies' filled levels in amorphous InGaZnO₄ were compared with the mean optical depths of states in two sorts of transistor, which were put down to vacancies only by comparison with DFT. On average HSE06's were 17 and 31% too shallow, DD-PBE0's 36 and 13% too deep, and HISS's within 15%. HSE06's gap of amorphous InGaZnO₄ is 21% under measured ones, and DD-PBE0's and HISS's are 8 to 9% over."], "members": [{"member": "cell 1, site 100 (In2SnZn)", "note": "Its trapped form is shallow in r²SCAN.", "HSE06": 4.04, "DD-PBE0": 4.07, "HISS": 4.91, "HSE06, relaxed": 4.03}, {"member": "cell 1, site 129 (In3Sn)", "r²SCAN": 3.43, "HSE06": 3.26, "DD-PBE0": 3.27, "HISS": 3.81, "HSE06, relaxed": 3.24}, {"member": "cell 1, site 82 (In2Sn)", "note": "Its defect led to a lower form of the cell."}, {"member": "cell 1, site 94 (In4)", "note": "Its trapped form is shallow in r²SCAN.", "r²SCAN": 3.85, "HSE06": 3.56, "DD-PBE0": 3.59, "HISS": 3.98, "HSE06, relaxed": 3.56}, {"member": "cell 2, site 108 (InSnZn)", "r²SCAN": 3.72, "HSE06": 3.48, "DD-PBE0": 3.5, "HISS": 3.91, "HSE06, relaxed": 3.46}, {"member": "cell 2, site 126 (In3)", "r²SCAN": 2.6, "HSE06": 2.3, "DD-PBE0": 2.31, "HISS": 2.61, "HSE06, relaxed": 2.27}, {"member": "cell 2, site 140 (In2SnZn)", "note": "Its trapped form is shallow in r²SCAN.", "r²SCAN": 3.54, "HSE06": 3.31, "DD-PBE0": 3.33, "HISS": 3.74, "HSE06, relaxed": 3.3}, {"member": "cell 2, site 80 (In4)", "note": "Its defect led to a lower form of the cell. Its trapped form is shallow in r²SCAN.", "r²SCAN": 3.02, "DD-PBE0": 2.88, "HISS": 3.43}, {"member": "cell 3, site 107 (InSn2Zn)", "r²SCAN": 3.14, "HSE06": 2.76, "DD-PBE0": 2.77, "HISS": 3.09, "HSE06, relaxed": 2.77}, {"member": "cell 3, site 74 (In2Sn)", "note": "Its trapped form is shallow in r²SCAN.", "HSE06": 2.69, "DD-PBE0": 2.71, "HISS": 3.22, "HSE06, relaxed": 2.66}, {"member": "cell 3, site 80 (In2SnZn)", "r²SCAN": 3.3, "HSE06": 2.87, "HISS": 3.04, "HSE06, relaxed": 2.86}, {"member": "cell 4, site 105 (In2Zn2)", "note": "Its trapped form is shallow in r²SCAN.", "r²SCAN": 2.52, "HSE06": 2.38, "DD-PBE0": 2.42, "HISS": 2.91, "HSE06, relaxed": 2.35}, {"member": "cell 4, site 126 (In3Zn)", "r²SCAN": 4.01, "HSE06": 3.78, "DD-PBE0": 3.8, "HISS": 4.29, "HSE06, relaxed": 3.75}, {"member": "cell 4, site 140 (In3Sn)", "note": "Its defect led to a lower form of the cell.", "r²SCAN": 3.69, "HSE06": 3.4, "DD-PBE0": 3.41, "HISS": 3.72}, {"member": "cell 5, site 105 (InSnZn)", "r²SCAN": 3.22, "HSE06": 3.09, "DD-PBE0": 3.1, "HISS": 3.61, "HSE06, relaxed": 3.08}, {"member": "cell 5, site 115 (InSn2)", "note": "Its trapped form is shallow in r²SCAN.", "r²SCAN": 3.84, "HSE06": 3.74, "DD-PBE0": 3.76, "HISS": 4.33, "HSE06, relaxed": 3.73}, {"member": "cell 5, site 71 (InZn2)", "note": "Its trapped form is shallow in r²SCAN.", "r²SCAN": 2.87, "HSE06": 2.69, "DD-PBE0": 2.71, "HISS": 3.15, "HSE06, relaxed": 2.63}, {"member": "cell 5, site 98 (In2Sn2)", "note": "Its trapped form is shallow in r²SCAN.", "r²SCAN": 3.82, "HSE06": 3.6, "DD-PBE0": 3.63, "HISS": 4.17, "HSE06, relaxed": 3.59}, {"member": "cell 6, site 130 (Sn2Zn2)", "note": "Its trapped form is shallow in r²SCAN.", "r²SCAN": 3.27, "HSE06": 3.14, "DD-PBE0": 3.16, "HISS": 3.74, "HSE06, relaxed": 3.13}, {"member": "cell 6, site 67 (In3Zn)", "r²SCAN": 4.36, "DD-PBE0": 4.08, "HISS": 4.56}, {"member": "cell 6, site 86 (In4Sn)", "note": "Its trapped form is shallow in r²SCAN.", "r²SCAN": 4.62, "HSE06": 4.46, "DD-PBE0": 4.48, "HISS": 5.12, "HSE06, relaxed": 4.42}]}, {"quantity": "the barrier of the lowest hop found at charge +2 (the vacancy moves), in eV", "methods_and_checks": ["Plane-wave PAW DFT, in periodic amorphous cells of 52 to 72 metal atoms that a learned potential quenched and r²SCAN relaxed. r²SCAN found the structures, and the hybrids are single points there. DD-PBE0 has 1/ε∞ of exact exchange, and HISS is a double range-separated hybrid. \"HSE06, relaxed\" is no single point, but has each structure converged again in HSE06. At each charge DFT relaxed starting structures about the site, and for a full shell that stayed there a learned potential proposed more. The lowest form at the site was taken, which needn't be the lowest in the cell. Where hops were searched, it then settled, step by step, into any lower minimum that it reaches with its electrons kept, either over less than 0.2 eV or, if that minimum is no hop away, by a way no higher than its lowest hop. Values are for the settled form unless they say otherwise. A vacancy lies at that O site of the perfect film which is left over when all O are matched to those by the least movement, so it can move while trapped electrons stay on some of the same metals. An ionised one often settles at another site, and its main level then includes that move. Annealing, which wasn't done, would let an ionised one find lower sites and the glass close up further about it, and so raise its levels. Where no other start held two electrons, some moved metals or an O by 1 to 3 Å to make room for them, and how fast such a form arises is unknown. A hop moves an O or H by over 1.5 Å to another site, or changes what an H is bonded to. It keeps any trapped electrons at every minimum and saddle on its way, and in r²SCAN has a barrier back of at least 0.15 eV. Its barrier is r²SCAN's highest saddle over the start, with no zero-point energy or correction for images. Where it has several, those within 0.1 eV of that one were tested too, and some lower ones, as where its prefactor is large. Its rate adds the waiting time over any of them that lengthens the wait by a quarter or more in some method. An untested one may still be the slowest. A rate is along that one way, and counts no time in any minimum but the start. A hop's end may fall further. A single hop may be undone, so these aren't the activation energies of diffusion. A hop is a site's lowest of its sort in r²SCAN, even where the defect would sooner ionise. A site has no value where none of that sort was converged, and may have none where its search suggests a lower one, so those that have one needn't be typical. Nor has it one in a method in which the hop is shallow, with a filled level at its start or a counted saddle over the conduction edge or within 0.3 eV of it. A random sample of defects was repeated, across some tens of amorphous oxides of In or Sn with various other cations. Against the RPA at the same structures, 227 barriers differed by 14% of their mean in r²SCAN, 8% in HSE06, 7% in DD-PBE0 and 18% in HISS (root mean squares). On average r²SCAN's were 7% lower, and HISS's 7% higher. The following tests are of the same methods in amorphous In–Ga–Zn oxides, and not in this film. Converged again in cells eight times as large, in r²SCAN at the lower cutoff, 61 barriers moved by 0.10 eV (root mean square; 12% of their mean), and most where the defect rearranges the film widely. Nine more had saddles whose filled level lay over r²SCAN's conduction edge or within 0.3 eV of it, and at least four of those ionised. Even with their electrons kept at the defect, the nine fell by 25% on average (17% in HSE06 at those structures), and two by over 75%. Nothing that this method gives for defects in this film has been checked against measurements. Against six measured amorphous oxides with Sn or Mg, HSE06's gaps were on average 31% too narrow, and HISS's and DD-PBE0's 12 and 15% off (root mean squares). What follows is of the same method in oxides of In, Ga and Zn alone. We found no measured barrier or rate that is known to be this defect's, so these values are unchecked. Models of films' anneals and transistors' drift that were built on like calculations have missed their tests against measurements."], "members": [{"member": "cell 1, site 100 (In2SnZn)", "note": "Its own metals are In3Zn.", "r²SCAN": 1.51, "HSE06": 1.45, "DD-PBE0": 1.46, "HISS": 1.5, "HSE06, relaxed": 1.44}, {"member": "cell 1, site 129 (In3Sn)", "note": "Its own metals are In4.", "HSE06": 0.83, "DD-PBE0": 0.83, "HISS": 0.96, "HSE06, relaxed": 0.82}, {"member": "cell 1, site 82 (In2Sn)", "note": "Its own metals are InSnZn. Its defect led to a lower form of the cell.", "r²SCAN": 0.49, "HSE06": 0.55, "DD-PBE0": 0.55, "HISS": 0.66, "HSE06, relaxed": 0.55}, {"member": "cell 1, site 94 (In4)", "HSE06": 0.33, "DD-PBE0": 0.34, "HSE06, relaxed": 0.33}, {"member": "cell 2, site 108 (InSnZn)", "r²SCAN": 0.52, "HSE06": 0.51, "DD-PBE0": 0.52, "HISS": 0.54, "HSE06, relaxed": 0.52}, {"member": "cell 2, site 126 (In3)", "r²SCAN": 1.22, "HSE06": 1.22, "DD-PBE0": 1.24, "HISS": 1.36, "HSE06, relaxed": 1.21}, {"member": "cell 2, site 140 (In2SnZn)", "note": "Its own metals are In2Zn.", "r²SCAN": 0.84, "HSE06": 0.91, "DD-PBE0": 0.91, "HISS": 0.98, "HSE06, relaxed": 0.9}, {"member": "cell 2, site 80 (In4)", "note": "Its defect led to a lower form of the cell.", "HSE06": 0.66, "DD-PBE0": 0.66, "HISS": 0.83, "HSE06, relaxed": 0.64}, {"member": "cell 3, site 107 (InSn2Zn)", "note": "Its own metals are In3Sn.", "r²SCAN": 0.7, "HSE06": 0.71, "DD-PBE0": 0.71, "HISS": 0.79, "HSE06, relaxed": 0.72}, {"member": "cell 3, site 130 (In3Zn)", "r²SCAN": 0.24, "HSE06": 0.37, "DD-PBE0": 0.37, "HISS": 0.53}, {"member": "cell 3, site 74 (In2Sn)", "HSE06": 0.34, "DD-PBE0": 0.34, "HISS": 0.33, "HSE06, relaxed": 0.34}, {"member": "cell 3, site 80 (In2SnZn)", "note": "Its own metals are In2Zn2.", "HSE06": 0.08, "DD-PBE0": 0.09, "HISS": -0.09, "HSE06, relaxed": 0.1}, {"member": "cell 4, site 105 (In2Zn2)", "note": "Its own metals are In3Zn.", "r²SCAN": 0.24, "HISS": 0.06}, {"member": "cell 4, site 113 (In4)", "note": "Its own metals are In3Sn.", "r²SCAN": 0.44, "HSE06": 0.52, "DD-PBE0": 0.52, "HISS": 0.56, "HSE06, relaxed": 0.5}, {"member": "cell 4, site 126 (In3Zn)", "note": "Its own metals are In2Sn.", "r²SCAN": 0.85, "HSE06": 0.89, "DD-PBE0": 0.89, "HSE06, relaxed": 0.94}, {"member": "cell 4, site 140 (In3Sn)", "note": "Its own metals are In2SnZn. Its defect led to a lower form of the cell.", "r²SCAN": 0.51, "HSE06": 0.51, "DD-PBE0": 0.51, "HISS": 0.57, "HSE06, relaxed": 0.52}, {"member": "cell 5, site 105 (InSnZn)", "note": "Its own metals are In3Zn.", "r²SCAN": 0.91, "HSE06": 1.06, "DD-PBE0": 1.05, "HISS": 1.23, "HSE06, relaxed": 1.05}, {"member": "cell 5, site 115 (InSn2)", "note": "Its own metals are In4.", "DD-PBE0": 0.2, "HISS": -0.03, "HSE06, relaxed": 0.2}, {"member": "cell 5, site 71 (InZn2)", "r²SCAN": 0.46, "HSE06": 0.46, "HISS": 0.55, "HSE06, relaxed": 0.45}, {"member": "cell 5, site 98 (In2Sn2)", "note": "Its own metals are InSnZn.", "r²SCAN": 0.63, "HSE06": 0.69, "DD-PBE0": 0.69, "HISS": 0.86, "HSE06, relaxed": 0.68}, {"member": "cell 6, site 130 (Sn2Zn2)", "r²SCAN": 0.55, "HSE06": 0.48, "DD-PBE0": 0.48, "HISS": 0.44}, {"member": "cell 6, site 67 (In3Zn)", "note": "Its own metals are In2SnZn.", "r²SCAN": 0.74, "HSE06": 0.79, "DD-PBE0": 0.79, "HISS": 0.94, "HSE06, relaxed": 0.77}, {"member": "cell 6, site 71 (In3Sn)", "note": "Its own metals are In2Zn.", "HSE06": 0.33, "DD-PBE0": 0.34, "HISS": 0.42, "HSE06, relaxed": 0.33}, {"member": "cell 6, site 86 (In4Sn)", "note": "Its own metals are In2Sn.", "r²SCAN": 1.23, "HSE06": 1.14, "DD-PBE0": 1.15, "HISS": 1.21, "HSE06, relaxed": 1.14}]}, {"quantity": "the barrier of the lowest hop found at charge 0 (the vacancy moves), in eV", "methods_and_checks": ["Plane-wave PAW DFT, in periodic amorphous cells of 52 to 72 metal atoms that a learned potential quenched and r²SCAN relaxed. r²SCAN found the structures, and the hybrids are single points there. DD-PBE0 has 1/ε∞ of exact exchange, and HISS is a double range-separated hybrid. \"HSE06, relaxed\" is no single point, but has each structure converged again in HSE06. At each charge DFT relaxed starting structures about the site, and for a full shell that stayed there a learned potential proposed more. The lowest form at the site was taken, which needn't be the lowest in the cell. Where hops were searched, it then settled, step by step, into any lower minimum that it reaches with its electrons kept, either over less than 0.2 eV or, if that minimum is no hop away, by a way no higher than its lowest hop. Values are for the settled form unless they say otherwise. A vacancy lies at that O site of the perfect film which is left over when all O are matched to those by the least movement, so it can move while trapped electrons stay on some of the same metals. An ionised one often settles at another site, and its main level then includes that move. Annealing, which wasn't done, would let an ionised one find lower sites and the glass close up further about it, and so raise its levels. Where no other start held two electrons, some moved metals or an O by 1 to 3 Å to make room for them, and how fast such a form arises is unknown. A hop moves an O or H by over 1.5 Å to another site, or changes what an H is bonded to. It keeps any trapped electrons at every minimum and saddle on its way, and in r²SCAN has a barrier back of at least 0.15 eV. Its barrier is r²SCAN's highest saddle over the start, with no zero-point energy or correction for images. Where it has several, those within 0.1 eV of that one were tested too, and some lower ones, as where its prefactor is large. Its rate adds the waiting time over any of them that lengthens the wait by a quarter or more in some method. An untested one may still be the slowest. A rate is along that one way, and counts no time in any minimum but the start. A hop's end may fall further. A single hop may be undone, so these aren't the activation energies of diffusion. A hop is a site's lowest of its sort in r²SCAN, even where the defect would sooner ionise. A site has no value where none of that sort was converged, and may have none where its search suggests a lower one, so those that have one needn't be typical. Nor has it one in a method in which the hop is shallow, with a filled level at its start or a counted saddle over the conduction edge or within 0.3 eV of it. A random sample of defects was repeated, across some tens of amorphous oxides of In or Sn with various other cations. Against the RPA at the same structures, 227 barriers differed by 14% of their mean in r²SCAN, 8% in HSE06, 7% in DD-PBE0 and 18% in HISS (root mean squares). On average r²SCAN's were 7% lower, and HISS's 7% higher. The following tests are of the same methods in amorphous In–Ga–Zn oxides, and not in this film. Converged again in cells eight times as large, in r²SCAN at the lower cutoff, 61 barriers moved by 0.10 eV (root mean square; 12% of their mean), and most where the defect rearranges the film widely. Nine more had saddles whose filled level lay over r²SCAN's conduction edge or within 0.3 eV of it, and at least four of those ionised. Even with their electrons kept at the defect, the nine fell by 25% on average (17% in HSE06 at those structures), and two by over 75%. Nothing that this method gives for defects in this film has been checked against measurements. Against six measured amorphous oxides with Sn or Mg, HSE06's gaps were on average 31% too narrow, and HISS's and DD-PBE0's 12 and 15% off (root mean squares). What follows is of the same method in oxides of In, Ga and Zn alone. We found no measured barrier or rate that is known to be this defect's, so these values are unchecked. Models of films' anneals and transistors' drift that were built on like calculations have missed their tests against measurements."], "members": [{"member": "cell 1, site 82 (In2Sn)", "note": "Its defect led to a lower form of the cell. In r²SCAN it would probably ionise first.", "DD-PBE0": 1.52, "HISS": 1.7}, {"member": "cell 3, site 107 (InSn2Zn)", "note": "In r²SCAN it would probably ionise first.", "DD-PBE0": 2.7, "HISS": 2.83}, {"member": "cell 3, site 80 (In2SnZn)", "note": "In r²SCAN it would probably ionise first.", "HSE06": 2.34, "DD-PBE0": 2.38, "HSE06, relaxed": 2.3}, {"member": "cell 4, site 126 (In3Zn)", "note": "In r²SCAN it would probably ionise first.", "DD-PBE0": 1.39}, {"member": "cell 4, site 140 (In3Sn)", "note": "Its defect led to a lower form of the cell.", "DD-PBE0": 1.02, "HISS": 1.28}, {"member": "cell 5, site 105 (InSnZn)", "note": "In r²SCAN it would probably ionise first.", "DD-PBE0": 1.7, "HISS": 2.06}]}]}